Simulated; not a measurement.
{"material": "amorphous Ti₇₉Pb₂₁ oxide", "family": "optical oxide films and glasses", "design": {"base": "Ti", "second": "Pb", "second_percent": 21, "third": null, "third_percent": 0, "fourth": null, "fourth_percent": 0}, "nominal_atomic_percent": {"O": 64.16, "Pb": 7.53, "Ti": 28.32}, "method": "One cell of this glass, which learned potentials quenched from the melt and DFT then relaxed. One cell's values scatter about the glass's. Springs kept the hot anions from pairing. So fast a quench leaves more disorder than a real glass has, and the composition may really crystallise or unmix. VASP then calculated the cells in r²SCAN+rVV10 at one k-point, without spin. A learned potential proposes how the ions follow a strain or a field, and directions in which it slides are pinned. That can leave one cell's modulus a fifth too high. The moduli are Voigt's averages, an upper bound. Neighbours are counted within 1.32 times the cation's usual distance to its three nearest anions, and their means are over the cations. The mean bond length averages each kind of bond's median. The formation energy is from the elements' crystals and molecules, with no correction. The electrons' responses are plain r²SCAN's. The spectrum is of independent electrons on a finer mesh, with the empty bands raised by HSE06's shift. Tauc's line is fitted where α is 30,000 to 200,000 per cm, and no gap is given where it ends well below the cells' lowest transitions. The index is at 633 nm, from ε∞ in a finite field, with that spectrum's dispersion.", "check_against_measurements": {"summary": "Against measurements on dense films and bulk glasses of oxides and oxynitrides, this method's mean error, and its root-mean-square error in a change, were: density 1% low and 5% (45 cases); Young's modulus 18% low and 21% (29 cases); index 1% high and 3% (34 cases); dielectric constant κ 3% low and 37% (76 cases); Tauc gap 13% low and 23% (31 cases, and 1 with no value). Over amorphous materials of all sorts, they were 1% high and 2% for 50 bond lengths, and 1% high and 13% for 53 coordination numbers. No formation energy or thermal conductivity was compared.", "properties": {"density": {"bar": "met", "least_change_taken_as_resolved": "12%"}, "Young's modulus": {"bar": "missed, with an error in a change of 21% (23% among films), against a bar of 11% and 64% for predicting no change", "least_change_taken_as_resolved": "26%"}, "refractive index": {"bar": "missed, with an error in a change of 4.1% among films, against a bar of 3.5% and 19% for predicting no change", "least_change_taken_as_resolved": "7%"}, "dielectric constant κ": {"bar": "missed, with an error in a change of 37% (45% among films), against a bar of 15% and 90% for predicting no change", "least_change_taken_as_resolved": "57%"}, "Tauc gap": {"bar": "missed, with an error in a change of 23%, against a bar of 9% and 39% for predicting no change", "least_change_taken_as_resolved": "26%"}, "mean bond length": {"bar": "missed, with an error in a change of 2.7% among films, against a bar of 2% and 22% for predicting no change", "least_change_taken_as_resolved": "4%"}, "mean coordination number": {"bar": "missed, with an error in a change of 13% (15% among films), against a bar of 10% and 69% for predicting no change", "least_change_taken_as_resolved": "17%"}}}, "atoms_in_the_cell": {"O": 64, "Pb": 8, "Ti": 28}, "density_g_per_cm3": 5.24, "youngs_modulus_gpa": 104.176, "mean_coordination": 5.75, "mean_bond_length_angstrom": 2.097, "formation_energy_ev_per_atom": -2.989, "static_dielectric_constant": 30.393, "refractive_index": 2.419, "tauc_gap_ev": 3.713, "bulk_modulus_gpa": 93.268, "shear_modulus_gpa": 39.646, "electronic_dielectric_constant": 5.478, "hse06_gap_between_levels_at_gamma_ev": 3.536, "failures": [], "structure_from_the_learned_potential": {"cubic_cell_side_angstrom": 10.834, "positions_angstrom": {"O": [[10.17, 9.159, 9.741], [6.521, 3.833, 0.608], [2.87, 10.158, 7.156], [7.655, 4.519, 8.878], [3.351, 4.137, 0.219], [1.922, 1.158, 10.709], [1.529, 1.466, 5.582], [5.44, 10.102, 0.579], [4.461, 1.747, 0.297], [2.892, 5.527, 3.438], [6.055, 2.491, 9.022], [2.416, 4.31, 5.948], [6.758, 8.797, 7.276], [9.638, 3.292, 4.674], [3.409, 2.245, 8.418], [7.931, 7.706, 10.577], [0.898, 8.225, 7.733], [8.832, 7.146, 8.15], [9.51, 3.536, 10.496], [2.114, 3.016, 3.425], [5.302, 3.661, 6.863], [0.404, 5.072, 4.107], [0.853, 7.972, 1.958], [7.72, 8.738, 2.275], [10.416, 3.535, 7.284], [10.313, 1.669, 2.763], [1.374, 5.63, 1.375], [5.074, 0.752, 2.945], [8.658, 1.891, 8.912], [4.616, 3.842, 2.297], [0.932, 9.777, 5.402], [7.049, 2.366, 3.075], [8.599, 5.49, 5.963], [10.814, 5.867, 9.569], [7.508, 10.43, 9.561], [5.258, 0.088, 8.531], [4.023, 6.444, 1.28], [9.279, 8.277, 5.807], [0.126, 0.924, 8.489], [9.808, 4.505, 2.15], [0.881, 7.497, 4.278], [5.144, 5.478, 9.635], [0.936, 10.536, 1.908], [9.929, 9.688, 3.637], [6.202, 6.272, 7.154], [8.885, 10.52, 7.439], [7.062, 7.569, 4.877], [3.054, 9.107, 1.029], [1.14, 3.541, 9.633], [6.573, 6.168, 1.617], [2.309, 7.402, 9.997], [3.287, 7.089, 5.602], [5.007, 8.655, 2.936], [9.13, 6.92, 3.226], [6.447, 1.022, 6.442], [7.047, 1.541, 0.476], [4.083, 1.543, 5.527], [9.792, 6.492, 0.784], [2.714, 10.052, 3.658], [4.7, 9.898, 5.368], [0.524, 6.121, 6.374], [7.375, 10.34, 4.447], [1.0, 3.231, 1.342], [9.93, 0.773, 0.133]], "Pb": [[1.756, 9.772, 9.256], [8.358, 0.343, 2.058], [4.352, 8.35, 7.121], [10.024, 0.712, 5.582], [5.837, 8.272, 10.129], [1.887, 5.748, 8.418], [7.79, 4.395, 3.707], [5.107, 6.64, 3.739]], "Ti": [[2.451, 7.399, 0.895], [10.762, 4.731, 0.26], [10.447, 2.633, 8.84], [0.253, 8.101, 6.12], [6.04, 4.794, 8.148], [8.294, 8.715, 4.085], [5.748, 0.34, 4.751], [9.386, 10.803, 9.261], [8.086, 7.131, 1.523], [5.733, 2.382, 1.834], [0.527, 1.213, 1.135], [2.056, 5.95, 5.009], [0.015, 3.346, 3.13], [2.685, 4.285, 2.045], [2.7, 2.742, 5.153], [9.613, 7.391, 9.71], [4.179, 9.944, 2.225], [7.677, 3.072, 10.007], [5.715, 0.681, 10.279], [7.778, 7.163, 6.606], [7.054, 10.487, 7.689], [10.818, 6.445, 2.728], [5.048, 1.99, 7.522], [2.713, 10.702, 5.515], [5.116, 5.08, 0.588], [2.827, 2.568, 10.09], [10.17, 4.687, 5.892], [0.91, 9.353, 3.32]]}}, "structure_relaxed_by_dft": {"cubic_cell_side_angstrom": 10.842, "positions_angstrom": {"O": [[10.167, 9.175, 9.752], [6.555, 3.855, 0.66], [2.862, 10.149, 7.153], [7.684, 4.57, 8.958], [3.311, 4.134, 0.223], [1.91, 1.178, 10.708], [1.527, 1.447, 5.595], [5.404, 10.157, 0.585], [4.48, 1.789, 0.237], [2.895, 5.528, 3.444], [6.109, 2.502, 9.01], [2.403, 4.326, 5.959], [6.774, 8.817, 7.21], [9.652, 3.294, 4.686], [3.429, 2.27, 8.406], [7.934, 7.73, 10.535], [0.861, 8.284, 7.718], [8.874, 7.189, 8.105], [9.522, 3.529, 10.55], [2.097, 3.019, 3.456], [5.35, 3.669, 6.857], [0.402, 5.081, 4.125], [0.82, 7.977, 1.954], [7.752, 8.749, 2.223], [10.465, 3.557, 7.3], [10.315, 1.68, 2.767], [1.372, 5.634, 1.376], [5.035, 0.755, 2.928], [8.701, 1.922, 8.94], [4.603, 3.829, 2.269], [0.932, 9.77, 5.375], [6.988, 2.351, 3.154], [8.606, 5.493, 5.953], [10.803, 5.872, 9.561], [7.515, 10.513, 9.558], [5.263, 0.105, 8.514], [3.992, 6.426, 1.25], [9.26, 8.297, 5.764], [0.143, 0.933, 8.513], [9.858, 4.527, 2.161], [0.899, 7.492, 4.276], [5.096, 5.388, 9.627], [1.002, 10.583, 1.947], [9.932, 9.704, 3.611], [6.232, 6.28, 7.203], [8.895, 10.539, 7.449], [7.064, 7.546, 4.843], [3.08, 9.07, 1.039], [1.134, 3.574, 9.673], [6.513, 6.273, 1.483], [2.287, 7.408, 9.996], [3.335, 7.1, 5.608], [5.049, 8.644, 2.885], [9.121, 6.925, 3.212], [6.47, 1.031, 6.437], [7.04, 1.559, 0.501], [4.093, 1.566, 5.534], [9.802, 6.489, 0.779], [2.734, 10.002, 3.681], [4.715, 9.934, 5.364], [0.538, 6.141, 6.387], [7.365, 10.335, 4.417], [1.015, 3.238, 1.365], [9.955, 0.746, 0.153]], "Pb": [[1.75, 9.791, 9.251], [8.388, 0.324, 2.053], [4.392, 8.349, 7.184], [10.013, 0.693, 5.539], [5.637, 8.093, 10.482], [1.897, 5.685, 8.428], [7.823, 4.4, 3.701], [5.11, 6.626, 3.744]], "Ti": [[2.403, 7.379, 0.89], [10.782, 4.725, 0.25], [10.482, 2.641, 8.853], [0.228, 8.109, 6.115], [6.071, 4.778, 8.176], [8.276, 8.698, 4.068], [5.766, 0.365, 4.74], [9.385, 10.828, 9.266], [8.105, 7.146, 1.454], [5.74, 2.344, 1.851], [0.541, 1.222, 1.145], [2.072, 5.983, 5.018], [0.043, 3.347, 3.158], [2.669, 4.279, 2.056], [2.688, 2.744, 5.192], [9.615, 7.409, 9.698], [4.15, 9.938, 2.257], [7.696, 3.089, 10.039], [5.748, 0.657, 10.258], [7.777, 7.181, 6.618], [7.062, 10.494, 7.683], [10.8, 6.434, 2.73], [5.075, 2.005, 7.514], [2.732, 10.706, 5.517], [5.093, 5.01, 0.591], [2.878, 2.552, 10.101], [10.186, 4.704, 5.905], [0.9, 9.351, 3.326]]}}, "run_times": ["melt and quench on the learned potential PET-MAD-S 1.6 (with VASP's single points, to correct its pressure), 6 runs (98 to 100 atoms): 5,068 to 8,589 s each on 4 vCPUs (AMD EPYC).", "r²SCAN+rVV10 relaxation in VASP, 6 runs (98 to 100 atoms): 450 to 8,115 s each on 16 vCPUs (AMD EPYC, Intel Xeon).", "r²SCAN response to a field in VASP, 4 runs (98 to 100 atoms): 913 to 2,374 s each on 16 vCPUs (AMD EPYC, Intel Xeon).", "r²SCAN response to a field in VASP (again, by damped steps, as the Born charges had missed their sum rule), 4 runs (98 to 100 atoms): 1,455 to 3,698 s each on 16 vCPUs (AMD EPYC, Intel Xeon).", "r²SCAN+rVV10 force constants in VASP, 4 runs (98 to 100 atoms): 1,019 to 1,418 s each on 16 vCPUs (AMD EPYC, Intel Xeon).", "r²SCAN+rVV10 elastic constants in VASP, 5 runs (98 to 100 atoms): 1,199 to 2,911 s each on 16 vCPUs (AMD EPYC).", "HSE06 levels in VASP, 4 runs (98 to 100 atoms): 253 to 698 s each on 16 vCPUs (AMD EPYC, Intel Xeon).", "r²SCAN optical spectrum in VASP, 4 runs (98 to 100 atoms): 583 to 1,404 s each on 16 vCPUs (AMD EPYC).", "r²SCAN+rVV10 elastic constants in VASP, with no result: 2,023 s on 16 vCPUs (AMD EPYC)."]}